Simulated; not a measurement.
{"formula": "AgSbS2", "space_group": "C2/c", "property": "quasiparticle band gap", "method": {"name": "G₀W₀ from r²SCAN with the DFT code's correction for the incomplete basis, without phonons or spin–orbit coupling, but for the values that name the coupling", "program": "The DFT code, with the basis correction from", "known_error": "In our tests on 29 compounds of Ag, G₀W₀ from r²SCAN with the basis correction and the self-energy's diagonal alone missed 16 measured band gaps by 0.2 eV on average (by 7% in the median) and by 0.4 at worst, and was too wide in 4 and too narrow in 12. It lay from 0.27 eV below to 0.70 eV above the 13 measured optical gaps, which excitons can lower, and differed from them by 9% in the median. Spin–orbit coupling was included in those tests."}, "notes": ["For the gap with spin–orbit coupling, each band edge is moved as the coupling moves it in r²SCAN.", "Coordinates of k are in the reciprocal axes of the conventional cell."], "caution": "The crystal's structure or ground state is in some doubt; see the notes after the results.", "values": {"band_gap_eV": 2.37, "gap_type": "indirect", "valence_top_at": "near k = (0.03, 0.32, 0)", "conduction_bottom_at": "near k = (0.37, 0, 0.12)", "least_direct_gap_eV": 2.49, "least_direct_gap_at": "Γ", "numerical_error_eV": 0.25, "quasiparticle_weight_at_valence_top": 0.76, "quasiparticle_weight_at_conduction_bottom": 0.78, "gap_between_the_same_states_in_r²SCAN_eV": 1.6, "gap_between_the_same_states_with_bare_exchange_eV": 7.7, "band_gap_with_spin_orbit_eV": 2.34, "least_direct_gap_with_spin_orbit_eV": 2.46}, "measured": ["Measured: band gap 1.7 eV (miargyrite)."], "structure": {"cell": {"a": 12.796, "b": 4.627, "c": 13.274, "beta": 98.65}, "sites": [["Ag", "4a", 0, 0, 0], ["Ag", "4e", 0, 0.4918, 0.25], ["Sb", "8f", 0.2451, 0.0244, 0.8722], ["S", "8f", 0.1087, 0.3075, 0.4142], ["S", "8f", 0.1439, 0.1522, 0.699]], "relaxed_in": "r²SCAN", "starting_structure": "a measured one from the Crystallography Open Database"}, "ground_state": {"method": "r²SCAN", "program": "dft", "energy_above_hull_meV_per_atom": 0, "band_gap_eV": 1.6, "band_gap_with_spin_orbit_eV": 1.57, "magnetic_order": "none"}, "notes_on_the_results": {"notes": ["On 15 k-points, with the screening and the empty bands cut off at 100 eV, G₀W₀'s gap is an unconverged 2.10 eV between the final edge states. Extrapolating the mesh, from 9 and 15 points, changes that by +0.03 eV. The DFT code's own correction for the incomplete basis, taken from two further runs on that finer mesh, one without it and one with it and with the program's own choice of bands and screening cutoff, changes it by +0.24 eV. An edge lies between the mesh's points, where the correction is interpolated. The numerical error is about ±0.25 eV, mostly from the basis. The basis's share of that error isn't measured for this crystal, but is taken as 40% of the correction, and at least 0.25 eV.", "The compact d levels of Ag converge very slowly with the basis in GW, so where they form a band edge, the gap rests on the DFT code's correction for that basis, and may be off by a few tenths of an eV.", "As is usual, this G₀W₀ takes only the self-energy's diagonal, and linearises the quasiparticle equation. The weights Z are from the runs without the basis correction.", "The DFT code gives the quasiparticle levels and their correction for the basis, and our own scripts extrapolate them in k-points and interpolate them onto a denser mesh of k-points.", "The remaining notes are on the crystal's structure and ground state.", "Learned potentials relaxed some other structures of this formula and put them higher, and DFT didn't calculate them, so one may still be lower."]}, "run_times": {"this_property": ["G₀W₀@r²SCAN quasiparticle energies with their ground state, 2 runs (16 atoms, 974 bands, 100 eV screening cutoff): 14 s (9 k-points) and 24 s (15 k-points) on 16 vCPUs (AMD EPYC).", "r²SCAN single point with band energies, 2 runs (16 atoms, 30 k-points): 12 s (bands at 6 k-points) and 12 s (bands at 3 k-points) on 4 vCPUs (AMD EPYC).", "G₀W₀@r²SCAN quasiparticle energies without the basis correction, with their ground state (16 atoms, 15 k-points, 974 bands, 100 eV screening cutoff): 2.8 min on 4 vCPUs (Intel Xeon).", "G₀W₀@r²SCAN quasiparticle energies with the basis correction, with their ground state (16 atoms, 15 k-points, 583 bands, 101 eV screening cutoff): 2.4 min on 4 vCPUs (Intel Xeon).", "r²SCAN+SOC single point with band energies (16 atoms, 30 k-points, with a search for the band edges over many further k-points): 29 s on 16 vCPUs (AMD EPYC).", "Together these used 40 vCPU-minutes."]}}